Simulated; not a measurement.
{"formula": "Pt5Zn4In", "space_group": "P4/mmm", "property": "optical response and colour of a metal", "method": {"name": "r²SCAN", "program": "dft", "known_error": "In our tests on 21 metals, its reflectance near 633 nm missed the measured one by 4 percentage points in the median, but by 19 to 28 in copper, TiN and AuAl₂, and in an earlier test by 38 in VN."}, "notes": ["The spectrum is that of independent particles, without local fields or spin–orbit coupling. The free electrons' damping isn't calculated, but taken as 0.1 eV. The transitions between bands are smeared by 0.1 eV, and their lifetimes, which would smooth peaks and dips, are left out.", "A reflectance is a flat surface's at normal incidence, and the colour is that of its mirror reflection in daylight. They and ε are means over polarisations. The film is free-standing and has that mean ε, and the sunlight is AM1.5G. The sphere is far smaller than the wavelength, and a value for a range is a mean over photon energy.", "The lowest plasmon is taken as the first energy at which ε₁ rises through zero with an ε₂ under 2, or under 5 if that zero is sharp."], "structure": {"cell": {"a": 2.897, "c": 17.644}, "sites": [["Pt", "1a", 0, 0, 0], ["Pt", "2g", 0, 0, 0.1933], ["Pt", "2g", 0, 0, 0.3872], ["Zn", "2h", 0.5, 0.5, 0.0963], ["Zn", "2h", 0.5, 0.5, 0.2885], ["In", "1d", 0.5, 0.5, 0.5]], "relaxed_in": "r²SCAN", "starting_structure": "a calculated one from the Alexandria database"}, "values": {"unscreened_plasma_energy_of_free_electrons_eV": 6.84, "least_unscreened_plasma_energy_over_polarisations_eV": 6.13, "polarisation_of_plasmon_and_onset": "along c", "lowest_plasmon_eV": null, "interband_onset_eV": null, "reflectance_percent": {"450 nm": 44, "550 nm": 53, "633 nm": 59, "650 nm": 60}, "permittivity_at_633_nm": {"ε1": -5.1, "ε2": 13}, "interband_ε2": {"0.5 eV": 41, "0.75 eV": 23, "1 eV": 20, "1.25 eV": 16, "1.5 eV": 13, "2 eV": 12, "3 eV": 12, "5 eV": 6.8}, "plasmonic_quality_−ε1/ε2_at_633_nm": 0.41, "colour_CIELAB": {"L*": 78, "a*": 1, "b*": 9, "C*": 9}, "sunlight_absorbed_by_an_opaque_piece_percent": 35, "daylight_through_a_10_nm_film_percent": 35, "width_of_hyperbolic_range_eV": 0.0, "absorption_of_a_small_sphere_in_water_um2_per_um3": {"400 to 700 nm": 20, "700 to 1350 nm": 5.5}, "mean_interband_ε2_from_800_to_2500_nm": 21}, "ground_state": {"method": "r²SCAN", "program": "dft", "energy_above_hull_meV_per_atom": 46, "magnetic_order": "none"}, "notes_on_the_results": {"notes": ["The free electrons' plasma energy is 6.84 eV (6.1 across c and 8.1 along c). The plasmon is given for light polarised along c, where the crystal conducts best. That polarisation's ε₁ first rises through zero at 4.58 eV, but with an ε₂ of 5.2 that is too damped to count as a plasmon. That polarisation has no plasmon up to 24 eV.", "Up to 8 eV, the mean ε₂ of the transitions between bands has a local peak of 8.0 at 5.9 eV. For light polarised along c, the ε₂ of the transitions between bands is already over 1 at 0.3 eV, the lowest energy that is looked at, so no onset is given.", "At 633 nm, by axis, ε is −0.99 + 15i across c and −13 + 8.4i along c. Depending on the polarisation, it reflects 50% across c and 77% along c, a contrast of 27 points.", "The absorption of a small sphere of it in water has no strong, clear peak between 0.5 and 5 eV, but rises to 51 μm² per μm³ by 5 eV. The sphere's plasmon needs ε₁ near −3.5 and a small ε₂.", "From 2.17 eV to 3.18 eV, ε₁ is negative for one polarisation and positive for another, and that is the widest of several such stretches. But to count as hyperbolic it has to be larger in size than ε₂ in both, and no such range is 0.05 eV wide. Within that stretch it comes nearest at 2.73 eV, where ε is 1.9 + 13i across c and −2.0 + 8.3i along c."]}, "run_times": {"this_property": ["r²SCAN single point with independent-particle optics (10 atoms, 484 k-points, 242-point k-mesh for the optics, 149 bands, k·p interpolation between the k-points): 99 s on 4 vCPUs (AMD EPYC)."]}}